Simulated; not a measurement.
{"formula": "Ca2RhZn3", "space_group": "R-3m", "property": "Bader charges", "method": {"name": "r²SCAN, with Bader's analysis of the density", "program": "our DFT code", "known_error": "In our tests on over 100 crystals, our DFT code's and VASP's mean charges of an element differed by 0.01 e in the median, and by about 0.3 e at most, in perchlorates, where our DFT code's match a calculation with all the electrons."}, "notes": ["A Bader charge is not an oxidation state: in a salt it's usually smaller, and in an alloy it also counts how the atoms share the space.", "Our own script averages the atoms' charges, and gives any maximum of the density on a bond between two like atoms of a non-metal or metalloid to those atoms.", "Electrons between the atoms, as in an electride, count as an atom's unless the density has a maximum there."], "caution": "The crystal's structure or ground state is in some doubt; see the notes after the results.", "structure": {"cell": {"a": 5.382, "c": 13.322}, "sites": [["Ca", "6c", 0, 0, 0.3722], ["Rh", "3a", 0, 0, 0], ["Zn", "9d", 0.5, 0, 0.5]], "relaxed_in": "r²SCAN", "starting_structure": "a calculated one from the Alexandria database"}, "values": {"mean_charges_e": {"Ca": 1.3, "Rh": -1.24, "Zn": -0.45}, "mean_basin_volumes_Å3": {"Ca": 13.8, "Rh": 25.1, "Zn": 19.5}}, "ground_state": {"method": "r²SCAN", "program": "our DFT code", "energy_above_hull_meV_per_atom": 25, "magnetic_order": "none"}, "notes_on_the_results": {"notes": ["The remaining notes are on the crystal's structure and ground state.", "The crystal lies 25 meV per atom above another structure of this formula, one built by analogy with a form of Ca₂RhAl₃, in space group P6_3/mmc."]}, "run_times": {"this_property": ["Our DFT code, r²SCAN single point with Bader charges (6 atoms, 9×9×9 k-mesh): 13 s on 4 vCPUs (AMD EPYC)."]}}